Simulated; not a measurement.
{"property": "hyperfine couplings of a paramagnetic defect, as ESR and ENDOR would see them", "host": "rutile GeO₂", "formula": "GeO2", "defect": "Al on a site of Ge next to a vacancy of O", "symbol": "Al_Ge–v_O", "charge": 0, "spin_S": "1/2", "method": "Every coupling is calculated by DFT, and not measured, in the plane-wave PAW program VASP 6.6.1 (a patched build), with the tensors as in Szász, Hornos, Marsman and Gali (Phys. Rev. B 88, 075202). Each is under its method's name: the screened hybrid HSE06; DD-PBE0, an unscreened hybrid with a share of 1/ε∞ = 0.249 of exact exchange (with ε∞ from r²SCAN in our DFT code); the meta-GGA r²SCAN; or the GGA PBEsol. With less exact exchange a trapped carrier tends to spread further. The cell has 144 sites, on r²SCAN's lattice from our DFT code, with one mean-value k-point, a cutoff of 400 eV and the PAW files Al_GW, Ge_d_GW and O. The starting structure and the spin came from an earlier search over sites, shapes and spins, in r²SCAN and HSE06 in our DFT code. HSE06 relaxed it at that spin, aiming at forces under 0.05 eV/Å. Each method was then made self-consistent at that one structure and spin, from HSE06's orbitals. To show the one k-point's error, which is probably smaller in the hybrids, PBEsol was also run on a 2×2×2 Monkhorst–Pack mesh. The contact term includes VASP's perturbative term for the core's polarisation at O, which VASP finds with a GGA's potential in every method. It leaves out the frozen core's polarisation at Al and Ge. The calculation is scalar-relativistic, with no spin–orbit coupling, and so has no g shift and no orbital term. It has no vibrations either. Nuclear spins, moments and abundances are from EasySpin's table, after Stone (IAEA INDC(NDS)-0658 and 0650).", "lab_check": "For nuclei other than transition-metal guests' own, the method passed its check against 73 measured couplings of 45 centres: HSE06's median error in a coupling's size was 7%, with 65 within 30%. DD-PBE0's was 7%, r²SCAN's 10% and PBEsol's 19%. HSE06's median error in 16 measured quadrupole couplings' sizes was 8%, and 58 of 71 centres had the point group of their source's model. Signs weren't checked, and many of the measured values were read from abstracts or from others' tables. Another 8 measured centres have no finished calculation.", "known_error": "In tests in HSE06 on a few centres, the largest coupling of the atom with the most spin changed by up to 7% in a cell twice as large (5 centres, in SiC, AlN, Si₃N₄ and HfO₂), by up to 3% with a higher cutoff and finer grids (9 centres), and by under 1% when relaxed further (10). In the first two of those tests, weaker couplings changed by up to 11% and 6%. All of those were at the Γ point. For five more centres in smaller cells of InGaZnO₄, In₂O₃ and ZnO, three of them at a mean-value point, the higher cutoff and finer grids changed none by over 4%. In narrower gaps the spin reaches further, and the errors are larger: for Se⁺ in Si, in PBEsol, 512 sites on a mesh changed the nearest Si's coupling by about 20%, and a weaker one by over a factor of two. Each PAW file was tested on a few small radicals or free ions, against all-electron X2C in PySCF in the same functional, with the coupling's operator by our own code. Each isotope below has VASP's error in a for the worst test with s-like spin, and for the worst with pure p or d spin, whose a comes from polarisation alone, where there was such a test. Those errors are percentages of the all-electron HSE06 value, and a positive one lies on the side away from zero. With p or d spin, much of r²SCAN's and PBEsol's difference from HSE06 in a is this error in the core's treatment, so b and the atoms' spins compare the functionals more fairly. The field gradients weren't tested in that way. Quadrupole couplings of B, Zn, Ga, Ge and In may be somewhat off. Searching 61 defects again, with three times the random moves, found a lower state at 7 of their 183 stable charges (4%).", "definitions": "Couplings are for H = S·A·I, with the state's whole spin S, and include the sign of the isotope's magnetic moment. The isotropic part a is the contact term. The axial part b is half of the dipolar principal value of largest size, so an axial tensor has a + 2b along its axis and a − b across it. At g = 2, 28.0 MHz splits a line by 1 mT. Vzz is the electric field gradient's principal value of largest size, and η is |Vxx − Vyy|/|Vzz|. In the methods other than HSE06, b and Vzz are from the principal values whose axes lie nearest to HSE06's. An atom's spin is the net spin, in electrons, of all the space that is nearer to it than to any other atom, so a vacancy's is shared among its neighbours. The parts by angular momentum are those within its PAW sphere, which misses much of a diffuse orbital and can take in some of a neighbour's. Places are in Å from the defect's middle. They and the axes are in the Cartesian frame of the primitive cell below. A small v is a vacancy.", "notes": ["In the search this charge was never the lowest, at any Fermi level in the gap, so it would be seen only out of equilibrium, as after light or irradiation.", "The quadrupole coupling of Al may be somewhat too small, through its PAW file."], "structure_in_HSE06": {"in_words": "One Al lies on a 6-fold site of Ge, with 5 O at 1.77 to 1.86 Å. A 3-fold site of O is empty, 2.13 Å from the Al.", "atoms_as_element_x_y_z_spin": ["Al 0.75 -0.75 0.00 0.04", "O 2.01 -2.01 0.00 0.00", "O -0.29 -1.40 -1.40 0.01", "O 1.40 0.29 -1.40 0.01", "O -0.29 -1.40 1.40 0.01", "O 1.41 0.29 1.40 0.01", "Ge -1.66 1.66 1.48 0.23", "Ge -1.66 1.66 -1.48 0.23", "O -2.47 2.47 0.00 0.11"]}, "spin_on_all_atoms_by_element": {"HSE06": {"Al": 0.04, "Ge": 0.53, "O": 0.44}, "DD-PBE0": {"Al": 0.04, "Ge": 0.53, "O": 0.44}, "r²SCAN": {"Al": 0.03, "Ge": 0.52, "O": 0.45}, "PBEsol": {"Al": 0.03, "Ge": 0.49, "O": 0.48}, "PBEsol on the mesh": {"Al": 0.03, "Ge": 0.49, "O": 0.48}}, "isotopes": {"²⁷Al": {"I": "5/2", "γ/2π_MHz/T": 11.103, "Q_barn": 0.1466, "natural_abundance_percent": 100.0, "tests_on_radicals": {"with s-like spin": {"all_electron_a_in_HSE06_MHz": 640, "VASP's_error_percent": {"HSE06": -1, "r²SCAN": -5, "PBEsol": 0}}, "with pure p spin": {"all_electron_a_in_HSE06_MHz": -118, "VASP's_error_percent": {"HSE06": 4, "r²SCAN": 11, "PBEsol": -4}}, "VASP's_error_in_b_in_HSE06_percent": 0}}, "⁷³Ge": {"I": "9/2", "γ/2π_MHz/T": -1.49, "Q_barn": -0.19, "natural_abundance_percent": 7.73, "tests_on_radicals": {"with s-like spin": {"all_electron_a_in_HSE06_MHz": -209, "VASP's_error_percent": {"HSE06": -3, "r²SCAN": -4, "PBEsol": 0}}, "with pure p spin": {"all_electron_a_in_HSE06_MHz": -60.2, "VASP's_error_percent": {"HSE06": -12, "r²SCAN": -18, "PBEsol": 1}}, "VASP's_error_in_b_in_HSE06_percent": -1}}, "¹⁷O": {"I": "5/2", "γ/2π_MHz/T": -5.774, "Q_barn": -0.0256, "natural_abundance_percent": 0.038, "tests_on_radicals": {"with s-like spin": {"all_electron_a_in_HSE06_MHz": -275, "VASP's_error_percent": {"HSE06": 3, "r²SCAN": 15, "PBEsol": 6}}, "with pure p spin": {"all_electron_a_in_HSE06_MHz": -58.8, "VASP's_error_percent": {"HSE06": 5, "r²SCAN": 69, "PBEsol": 19}}, "VASP's_error_in_b_in_HSE06_percent": 2}}}, "about_the_shells": "No symmetry was imposed on the runs. The approximate point group has those of the crystal's operations that keep the nearby atoms within 0.07 Å (0.2 Å in a flexible network, if its bonds match), and the main spins and their couplings within 15%, in HSE06 or on a mesh if one was run. Spins and tensors are averaged over it, since the supercell and its k-point often have less symmetry than the defect. Where they split like nuclei by more than that, the group found is too low. A shell is the nuclei of one element that lie about as far from the defect's middle and whose principal values match within about 5% of the largest, by symmetry or by chance. Its values are their mean, and its place, neighbours and axis are those of one of them. Only the defect's own atoms, those with the most spin and the most strongly coupled are given, and none that lies nearly as close to the defect's image in the next cell. The values are for one frozen structure, whose spin can be gathered on fewer atoms than ESR finds. A real centre that hops or tunnels between like distortions shows their average, and one on another of the host's sites may differ.", "approximate_point_group": "C2v", "shells": [{"nucleus": "²⁷Al", "count": 1, "role": "the defect's own", "place_Å": "0.75 -0.75 0.00", "from_the_nearest_atom_with_the_most_spin_Å": 3.72, "neighbours": "5 O at 1.77 to 1.86 Å", "spin_on_each_atom": {"HSE06": 0.035, "DD-PBE0": 0.035, "r²SCAN": 0.03, "PBEsol": 0.03, "PBEsol on the mesh": 0.032}, "spin_in_its_sphere_in_HSE06": {"p": 0.001, "d": 0.001}, "isotropic_a_MHz": {"HSE06": 3.29, "DD-PBE0": 3.16, "r²SCAN": 3.08, "PBEsol": 5.74, "PBEsol on the mesh": 6.24}, "axial_b_MHz": {"HSE06": 1.27, "DD-PBE0": 1.27, "r²SCAN": 1.04, "PBEsol": 1.19, "PBEsol on the mesh": 1.21}, "principal_values_in_HSE06_MHz": [5.84, 2.1, 1.94], "axis_of_b_in_HSE06": "0.71 -0.71 0.00", "quadrupole_coupling_eQVzz/h_MHz": {"HSE06": 5.88, "DD-PBE0": 5.87, "r²SCAN": 5.49, "PBEsol": 5.63, "PBEsol on the mesh": 5.66}, "η_in_HSE06": 0.81}, {"nucleus": "⁷³Ge", "count": 2, "role": "the one with the most spin in HSE06", "place_Å": "-1.66 1.66 -1.48", "neighbours": "5 O at 1.83 to 1.90 Å", "spin_on_each_atom": {"HSE06": 0.234, "DD-PBE0": 0.233, "r²SCAN": 0.226, "PBEsol": 0.202, "PBEsol on the mesh": 0.205}, "spin_in_its_sphere_in_HSE06": {"s": 0.06, "p": 0.052, "d": 0.013}, "isotropic_a_MHz": {"HSE06": -213, "DD-PBE0": -213, "r²SCAN": -216, "PBEsol": -208, "PBEsol on the mesh": -209}, "axial_b_MHz": {"HSE06": -7.08, "DD-PBE0": -7.08, "r²SCAN": -6.95, "PBEsol": -5.84, "PBEsol on the mesh": -5.94}, "principal_values_in_HSE06_MHz": [-227, -206, -206], "axis_of_b_in_HSE06": "0.49 -0.49 0.72", "quadrupole_coupling_eQVzz/h_MHz": {"HSE06": 19.5, "DD-PBE0": 19.5, "r²SCAN": 17.4, "PBEsol": 17.4, "PBEsol on the mesh": 17.2}, "η_in_HSE06": 0.3}, {"nucleus": "¹⁷O", "count": 1, "place_Å": "-2.47 2.47 0.00", "from_the_nearest_atom_with_the_most_spin_Å": 1.87, "neighbours": "3 Ge at 1.87 to 1.93 Å", "spin_on_each_atom": {"HSE06": 0.108, "DD-PBE0": 0.109, "r²SCAN": 0.109, "PBEsol": 0.105, "PBEsol on the mesh": 0.104}, "spin_in_its_sphere_in_HSE06": {"s": 0.018, "p": 0.072}, "isotropic_a_MHz": {"HSE06": -164, "DD-PBE0": -165, "r²SCAN": -161, "PBEsol": -150, "PBEsol on the mesh": -151}, "core's_part_of_a_in_HSE06_MHz": 9.53, "axial_b_MHz": {"HSE06": -16.1, "DD-PBE0": -16.2, "r²SCAN": -16.3, "PBEsol": -14.8, "PBEsol on the mesh": -14.6}, "principal_values_in_HSE06_MHz": [-197, -149, -147], "axis_of_b_in_HSE06": "0.71 -0.71 0.00", "quadrupole_coupling_eQVzz/h_MHz": {"HSE06": 9.01, "DD-PBE0": 9.0, "r²SCAN": 8.88, "PBEsol": 8.83, "PBEsol on the mesh": 8.81}, "η_in_HSE06": 0.03}, {"nucleus": "¹⁷O", "count": 4, "place_Å": "-2.94 0.25 -1.42", "from_the_nearest_atom_with_the_most_spin_Å": 1.9, "neighbours": "3 Ge at 1.88 to 1.90 Å", "spin_on_each_atom": {"HSE06": 0.039, "DD-PBE0": 0.039, "r²SCAN": 0.038, "PBEsol": 0.037, "PBEsol on the mesh": 0.039}, "spin_in_its_sphere_in_HSE06": {"s": 0.005, "p": 0.023}, "isotropic_a_MHz": {"HSE06": -48.5, "DD-PBE0": -48.5, "r²SCAN": -49.0, "PBEsol": -47.0, "PBEsol on the mesh": -46.4}, "core's_part_of_a_in_HSE06_MHz": 3.05, "axial_b_MHz": {"HSE06": -4.91, "DD-PBE0": -4.96, "r²SCAN": -5.07, "PBEsol": -4.51, "PBEsol on the mesh": -4.81}, "principal_values_in_HSE06_MHz": [-58.3, -43.7, -43.4], "axis_of_b_in_HSE06": "0.90 0.35 0.27", "quadrupole_coupling_eQVzz/h_MHz": {"HSE06": 8.03, "DD-PBE0": 8.01, "r²SCAN": 7.85, "PBEsol": 7.79, "PBEsol on the mesh": 7.79}, "η_in_HSE06": 0.22}, {"nucleus": "⁷³Ge", "count": 1, "place_Å": "-3.83 3.83 0.00", "from_the_nearest_atom_with_the_most_spin_Å": 3.41, "neighbours": "6 O at 1.86 to 1.93 Å", "spin_on_each_atom": {"HSE06": 0.02, "DD-PBE0": 0.02, "r²SCAN": 0.021, "PBEsol": 0.021, "PBEsol on the mesh": 0.022}, "spin_in_its_sphere_in_HSE06": {"s": 0.011, "p": 0.011, "d": 0.003}, "isotropic_a_MHz": {"HSE06": -37.0, "DD-PBE0": -36.7, "r²SCAN": -41.6, "PBEsol": -45.9, "PBEsol on the mesh": -48.2}, "axial_b_MHz": {"HSE06": -1.51, "DD-PBE0": -1.52, "r²SCAN": -1.51, "PBEsol": -1.41, "PBEsol on the mesh": -1.39}, "principal_values_in_HSE06_MHz": [-40.0, -35.5, -35.4], "axis_of_b_in_HSE06": "0.71 -0.71 0.00", "quadrupole_coupling_eQVzz/h_MHz": {"HSE06": 13.8, "DD-PBE0": 13.8, "r²SCAN": 12.7, "PBEsol": 12.6, "PBEsol on the mesh": 12.6}, "η_in_HSE06": 0.04}, {"nucleus": "¹⁷O", "count": 2, "place_Å": "-0.77 0.77 2.88", "from_the_nearest_atom_with_the_most_spin_Å": 1.88, "neighbours": "3 Ge at 1.87 to 1.91 Å", "spin_on_each_atom": {"HSE06": 0.026, "DD-PBE0": 0.026, "r²SCAN": 0.026, "PBEsol": 0.027, "PBEsol on the mesh": 0.027}, "spin_in_its_sphere_in_HSE06": {"s": 0.003, "p": 0.019}, "isotropic_a_MHz": {"HSE06": -24.6, "DD-PBE0": -24.5, "r²SCAN": -25.6, "PBEsol": -23.8, "PBEsol on the mesh": -23.5}, "core's_part_of_a_in_HSE06_MHz": 2.85, "axial_b_MHz": {"HSE06": -4.12, "DD-PBE0": -4.17, "r²SCAN": -4.2, "PBEsol": -4.0, "PBEsol on the mesh": -4.11}, "principal_values_in_HSE06_MHz": [-32.8, -20.5, -20.4], "axis_of_b_in_HSE06": "0.29 -0.29 0.91", "quadrupole_coupling_eQVzz/h_MHz": {"HSE06": 8.32, "DD-PBE0": 8.31, "r²SCAN": 8.16, "PBEsol": 8.11, "PBEsol on the mesh": 8.08}, "η_in_HSE06": 0.05}, {"nucleus": "⁷³Ge", "count": 4, "place_Å": "0.60 3.81 2.88", "from_the_nearest_atom_with_the_most_spin_Å": 3.42, "neighbours": "6 O at 1.87 to 1.91 Å", "spin_on_each_atom": {"HSE06": 0.005, "DD-PBE0": 0.005, "r²SCAN": 0.005, "PBEsol": 0.006, "PBEsol on the mesh": 0.005}, "spin_in_its_sphere_in_HSE06": {"s": 0.003, "p": 0.002, "d": 0.001}, "isotropic_a_MHz": {"HSE06": -12.3, "DD-PBE0": -12.2, "r²SCAN": -14.2, "PBEsol": -17.6, "PBEsol on the mesh": -16.1}, "axial_b_MHz": {"HSE06": -0.3, "DD-PBE0": -0.3, "r²SCAN": -0.29, "PBEsol": -0.27, "PBEsol on the mesh": -0.28}, "principal_values_in_HSE06_MHz": [-12.9, -12.0, -12.0], "axis_of_b_in_HSE06": "0.53 0.36 0.77", "quadrupole_coupling_eQVzz/h_MHz": {"HSE06": 16.1, "DD-PBE0": 16.1, "r²SCAN": 14.9, "PBEsol": 14.5, "PBEsol on the mesh": 14.6}, "η_in_HSE06": 0.35}, {"nucleus": "¹⁷O", "count": 4, "place_Å": "-4.66 2.95 1.44", "from_the_nearest_atom_with_the_most_spin_Å": 3.28, "neighbours": "3 Ge at 1.88 to 1.91 Å", "spin_on_each_atom": {"HSE06": 0.007, "DD-PBE0": 0.007, "r²SCAN": 0.007, "PBEsol": 0.009, "PBEsol on the mesh": 0.009}, "spin_in_its_sphere_in_HSE06": {"s": 0.001, "p": 0.005}, "isotropic_a_MHz": {"HSE06": -6.01, "DD-PBE0": -5.99, "r²SCAN": -6.9, "PBEsol": -7.71, "PBEsol on the mesh": -8.16}, "core's_part_of_a_in_HSE06_MHz": 0.83, "axial_b_MHz": {"HSE06": -1.22, "DD-PBE0": -1.23, "r²SCAN": -1.36, "PBEsol": -1.45, "PBEsol on the mesh": -1.39}, "principal_values_in_HSE06_MHz": [-8.46, -4.81, -4.76], "axis_of_b_in_HSE06": "0.71 -0.09 -0.70", "quadrupole_coupling_eQVzz/h_MHz": {"HSE06": 7.92, "DD-PBE0": 7.91, "r²SCAN": 7.74, "PBEsol": 7.69, "PBEsol on the mesh": 7.7}, "η_in_HSE06": 0.07}], "agreement_between_methods": {"about": "Each is against HSE06. The overlap is 1 − Σ|s − s′|/Σ(|s| + |s′|) over all atoms, and is 1 where their spins are the same. The counts and the mean are over the shells above that have a principal value of 5 MHz or more in HSE06, and the mean is of the changes' sizes, in the principal value whose axis lies nearest to that of HSE06's largest. DD-PBE0 has nearly HSE06's share of exact exchange in this host, so their agreement is little test.", "DD-PBE0": {"overlap_of_the_atoms'_spins": 1.0, "shells_with_the_same_sign_of_a": "8 of 8", "same_strongest_shell": true, "mean_change_in_the_largest_principal_value_percent": 1}, "r²SCAN": {"overlap_of_the_atoms'_spins": 0.97, "shells_with_the_same_sign_of_a": "8 of 8", "same_strongest_shell": true, "mean_change_in_the_largest_principal_value_percent": 7}, "PBEsol": {"overlap_of_the_atoms'_spins": 0.92, "shells_with_the_same_sign_of_a": "8 of 8", "same_strongest_shell": true, "mean_change_in_the_largest_principal_value_percent": 18}}, "host_crystal": {"space_group": "P4_2/mnm", "primitive_cell_Å": ["0.0000 0.0000 2.8701", "4.4116 0.0000 0.0000", "0.0000 4.4116 0.0000"], "supercell_matrix": [[3, 0, 2], [-3, 2, 0], [-3, 0, 2]], "nearest_image_Å": 12.3}, "run_times": ["a rough start in PBEsol or PBEsol+U, an HSE06 relaxation, and the couplings in HSE06 and then in the three other methods, and in PBEsol on a mesh, in VASP (143 atoms): 7,267 s on 16 vCPUs (AMD EPYC)."]}